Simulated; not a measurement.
{"film": "amorphous InGaZnO₄ of low density (5.24 g/cm³)", "defect": "an oxygen vacancy", "method": "Plane-wave PAW DFT in VASP 6.6.1, with the potentials In_d, Ga_d_GW, Zn, O and H, at 450 eV, in a periodic amorphous cell of about 72 metal atoms, made self-consistent at the one k-point (¼, ¼, ¼). Each run begins with a rough one in PBEsol, which in a charged cell gives a BRMIX warning, as it starts from neutral atoms. Every run is a single point at a structure that r²SCAN relaxed in our DFT code, in a cell that a learned potential had quenched. A defect's structure is a minimum from a search about one site. It needn't be the lowest there, nor its charge the stable one. The cell has one defect for about 100 O, and a uniform background cancels any charge. Its O are matched to the perfect film's by the least movement, which also names any vacant site, and a distance from the defect is from the nearest of that site and its H. r²SCAN and LAK are meta-GGAs, and HSE06 is a screened hybrid. A hyperfine coupling, as ESR or ENDOR sees it, is between the cell's one unpaired electron and a nucleus, with the atoms at rest, scalar relativity and no spin–orbit coupling. It has an isotropic (Fermi contact) part and a dipolar one, and its principal values include both. The core's polarisation is included for O, and left out for the metals. The nuclear g-factors are 5.586 for ¹H, −0.758 for ¹⁷O, 1.231 for ¹¹⁵In, 1.344 for ⁶⁹Ga and 0.350 for ⁶⁷Zn, from PySCF's table. An atom's spin is that within its own sphere, so the atoms' spins add up to less than one, and H's small sphere holds only about 37% of a neutral H atom's. The spread is the share of the atoms over which the spin lies, by the participation ratio of their spins' sizes. The pattern's standard deviation is that in field of all the ESR lines together, resolved splittings included, from the couplings of all the cell's In, Ga and H, taken as those isotopes, over all directions, at a g of 2 and in a much greater field. It isn't one line's width, and where one nucleus gives most of it, ESR may see separate lines. In, Ga and Zn count as bonded to O within 2.65, 2.35 and 2.5 Å, and to H within 2.45, 2.2 and 2.25, and H to O within 1.3.", "film's_making": "The film is modelled by 8 cubic, periodic and stoichiometric cells of 168 atoms, with no surface and no hydrogen of their own. A learned potential cooled each from a melt, at 10 K/ps from 1,900 to 700 K, in a swollen box that it then released, which left it less dense, with wider voids. r²SCAN relaxed the cells to zero pressure, though a cube keeps a shear stress of about 1 GPa, and aged them: it put a vacancy (neutral, and +2) or a proton at each O, or a hydride beside each metal atom, relaxed, undid that and relaxed again, and kept any form that was over 0.04 eV lower with no O–O or metal–metal bond. A wider search can still find lower ones. A sputtered or ALD film isn't made so, and its structure may differ.", "known_errors": "Such a form is almost never the stable one, and many sites have none. Of about 2,100, 99% lay over the mean of the two neighbouring charges in HSE06, and a neutral H atom by 1.7 to 3.2 eV. In eight small radicals in r²SCAN, each element's largest principal values were on average within 3% of those of PySCF with all electrons. In another, whose spin lies in a p orbital of O, r²SCAN's isotropic part there was 50% too large, and HSE06's 4%. At a Zn with spin in its d shell, the core's term that is left out can exceed the isotropic coupling. In six defects' cells in r²SCAN, four k-points moved the largest isotropic coupling by at most 3%, though in three the gap closed, so a larger cell, which wasn't tried, might not hold the electron so. LAK's and HSE06's values are at r²SCAN's structure, and would differ at their own. No second code has repeated a film.", "lab_check": "Against the largest principal values at ten nuclei, of interstitial Zn in ZnSe, H in CaF₂, muonium in MgO and the radicals ZnH, GaO and InO, HSE06's median miss was 5%, with eight within 30%, which passes our bars of 15% and three quarters. r²SCAN's was 5%, and LAK's 6%. But the only Ga and In among them, in GaO and InO, were 46 and 68% too small in HSE06, 30 and 44% in r²SCAN, and 10 and 12% in LAK. We found no measured coupling of a vacancy, or in a film.", "series": "Hyperfine couplings: oxygen vacancies in amorphous InGaZnO₄ of low density (5.24 g/cm³)", "cell": {"name": "cell 3, site 79", "atoms_with_no_defect": "In24 Ga24 Zn24 O96", "side_Å": 13.47, "film's_density_g/cm³": 5.24}, "charge": "+1", "metals_about_the_vacant_site_in_the_perfect_film": "In3Zn", "atoms_within_4_Å_of_the_defect_or_described_below,_by_their_numbers_in_this_cell,_xyz_in_Å": "the vacant site: 0.00 0.00 0.00; In 1: -0.95 -1.29 -0.01; In 11: 1.21 0.25 1.61; O 146: -1.99 0.22 -0.92; O 80: 1.96 1.66 0.16; O 128: 0.46 -2.54 -0.74; O 153: -0.30 2.08 1.77; In 22: -2.01 1.85 0.46; Zn 69: 1.82 1.24 -1.77; O 154: -0.81 2.95 -0.85; O 108: 2.58 -1.45 1.35; O 97: 0.37 1.14 -3.07; Zn 52: 0.63 3.21 0.43; In 6: -1.60 1.30 -2.62; O 78: 2.79 -0.51 -1.76; In 21: 2.54 -2.21 -0.61; O 75: -2.65 -2.27 0.68; O 121: -3.07 0.62 1.70; O 96: -0.75 -0.02 3.81; In 3: 3.96 -2.11 2.81", "electrons": "one more than O²⁻, OH⁻, H⁻ and H₂ need", "spin's_spread": {"r²SCAN": 0.054, "LAK": 0.053, "HSE06": 0.047}, "atom_with_the_most_spin_in_its_sphere": {"r²SCAN": "In 11", "LAK": "In 11", "HSE06": "In 11"}, "nuclei,_which_are_any_H_and_the_atoms_with_the_most_spin_or_contact_density": [{"nucleus": "¹¹⁵In of atom 11", "neighbours": "O at 2.02, 2.16, 2.20 and 2.38 Å; nearest metal In at 3.11 Å", "from_the_defect_Å": 2.03, "in_the_perfect_film": "O at 2.02, 2.09, 2.20, 2.21 and 2.38 Å; nearest metal Zn at 3.03 Å", "moved_from_there_Å": 0.24, "spin_in_s,_p_and_d": {"r²SCAN": "0.062 0.059 0.008", "LAK": "0.065 0.065 0.006", "HSE06": "0.073 0.061 0.009"}, "isotropic_coupling_MHz": {"r²SCAN": 1830, "LAK": 1770, "HSE06": 2002}, "principal_values_MHz": {"r²SCAN": [1764, 1766, 1960], "LAK": [1698, 1702, 1908], "HSE06": [1930, 1933, 2142]}}, {"nucleus": "¹¹⁵In of atom 1", "neighbours": "O at 2.01, 2.05 and 2.08 Å; nearest metal In at 3.11 Å", "from_the_defect_Å": 1.6, "in_the_perfect_film": "O at 2.05, 2.12, 2.12, 2.15 and 2.23 Å; nearest metal Zn at 3.22 Å", "moved_from_there_Å": 1.0, "spin_in_s,_p_and_d": {"r²SCAN": "0.045 0.065 0.015", "LAK": "0.047 0.071 0.012", "HSE06": "0.053 0.067 0.016"}, "isotropic_coupling_MHz": {"r²SCAN": 1357, "LAK": 1371, "HSE06": 1426}, "principal_values_MHz": {"r²SCAN": [1277, 1285, 1509], "LAK": [1287, 1292, 1535], "HSE06": [1342, 1346, 1592]}}, {"nucleus": "¹⁷O of atom 128", "neighbours_(and_how_many_O_each_metal_has)": "Zn at 1.93 Å (4 O), In at 2.01 Å (3 O), In at 2.12 Å (5 O)", "from_the_defect_Å": 2.68, "in_the_perfect_film": "Zn at 1.85 Å (3 O), In at 2.05 Å (5 O), In at 2.10 Å (5 O)", "moved_from_there_Å": 0.27, "spin_in_s,_p_and_d": {"r²SCAN": "0.005 0.091 0.000", "LAK": "0.005 0.093 0.000", "HSE06": "0.005 0.089 0.000"}, "isotropic_coupling_MHz": {"r²SCAN": -41.3, "LAK": -45.0, "HSE06": -39.7}, "principal_values_MHz": {"r²SCAN": [-23.5, -24.1, -76.5], "LAK": [-28.1, -28.7, -78.1], "HSE06": [-21.9, -22.6, -74.7]}}, {"nucleus": "¹⁷O of atom 146", "neighbours_(and_how_many_O_each_metal_has)": "In at 2.05 Å (3 O), In at 2.05 Å (5 O), In at 2.14 Å (5 O)", "from_the_defect_Å": 2.2, "in_the_perfect_film": "In at 2.05 Å (4 O), In at 2.12 Å (5 O), In at 2.18 Å (6 O)", "moved_from_there_Å": 0.55, "spin_in_s,_p_and_d": {"r²SCAN": "0.003 0.059 0.000", "LAK": "0.004 0.060 0.000", "HSE06": "0.004 0.058 0.000"}, "isotropic_coupling_MHz": {"r²SCAN": -29.0, "LAK": -31.0, "HSE06": -28.7}, "principal_values_MHz": {"r²SCAN": [-17.3, -17.4, -52.2], "LAK": [-19.9, -20.2, -52.9], "HSE06": [-17.1, -17.2, -51.9]}}, {"nucleus": "¹¹⁵In of atom 3", "neighbours": "O at 2.10, 2.11, 2.12, 2.18 and 2.37 Å; nearest metal Zn at 3.05 Å", "from_the_defect_Å": 5.3, "in_the_perfect_film": "O at 2.06, 2.11, 2.11, 2.17 and 2.36 Å; nearest metal Zn at 3.01 Å", "moved_from_there_Å": 0.08, "spin_in_s,_p_and_d": {"r²SCAN": "0.002 0.003 0.001", "LAK": "0.002 0.003 0.001", "HSE06": "0.002 0.003 0.001"}, "isotropic_coupling_MHz": {"r²SCAN": 50.0, "LAK": 43.6, "HSE06": 50.4}, "principal_values_MHz": {"r²SCAN": [46.4, 46.7, 56.9], "LAK": [39.9, 40.3, 50.5], "HSE06": [46.7, 47.0, 57.6]}}, {"nucleus": "¹¹⁵In of atom 6", "neighbours": "O at 2.03, 2.05, 2.08, 2.11 and 2.54 Å; nearest metal Zn at 3.05 Å", "from_the_defect_Å": 3.33, "in_the_perfect_film": "O at 2.04, 2.05, 2.07 and 2.09 Å; nearest metal Zn at 3.04 Å", "moved_from_there_Å": 0.25, "spin_in_s,_p_and_d": {"r²SCAN": "0.002 0.001 0.001", "LAK": "0.001 0.001 0.001", "HSE06": "0.002 0.001 0.001"}, "isotropic_coupling_MHz": {"r²SCAN": 48.4, "LAK": 36.5, "HSE06": 46.7}, "principal_values_MHz": {"r²SCAN": [46.0, 46.5, 52.8], "LAK": [34.2, 34.6, 40.8], "HSE06": [44.2, 44.6, 51.1]}}], "ESR_pattern's_standard_deviation_mT": {"whole": {"r²SCAN": 234.4, "LAK": 230.4, "HSE06": 252.8}, "without_the_nucleus_that_adds_most": {"r²SCAN": 139.9, "LAK": 141.4, "HSE06": 147.1}}, "run_times": ["r²SCAN single point with spin, and hyperfine couplings, in VASP (167 atoms): 1,763 s on 16 vCPUs (Intel Xeon).", "LAK single point with spin, and hyperfine couplings, in VASP (167 atoms): 3,280 s on 16 vCPUs (AMD EPYC).", "HSE06 single point with spin, and hyperfine couplings, in VASP (167 atoms): 3,839 s on 32 vCPUs (AMD EPYC)."]}